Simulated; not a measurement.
{"formula": "Ba2ZnGa", "space_group": "R3m", "property": "magnetic moments under pressure", "method": {"name": "r²SCAN+rVV10, from cells of slightly less and more volume with the shape and atoms relaxed, at 0 K", "program": "dft", "known_error": "In our tests of r²SCAN on three strongly magnetic metals, the net moment's fall with pressure was within 12% of the measured one in two of them, but three times too small in YFe₂, and in 29 crystals whose d ln m/d ln V was 1 or more, another meta-GGA found no magnetic order in half, and typically differed by a factor of two in the rest."}, "notes": ["Its molecules, chains or layers are only weakly bound to one another, so the modulus, and any slope per GPa, is rough."], "caution": "Some of these results are doubtful; see the notes after them.", "values": {"log_moment_slope_with_log_volume": null, "hydrostatic_bulk_modulus_GPa": 14.8}, "structure": {"cell": {"a": 4.544, "c": 25.973}, "sites": [["Ba", "3a", 0, 0, 0], ["Ba", "3a", 0, 0, 0.1712], ["Zn", "3a", 0, 0, 0.4192], ["Ga", "3a", 0, 0, 0.7528]], "relaxed_in": "r²SCAN+rVV10", "starting_structure": "a calculated one from the Alexandria database"}, "ground_state": {"method": "r²SCAN+rVV10", "program": "dft", "energy_above_hull_meV_per_atom": 21, "magnetic_order": "ferromagnetic", "kind_of_order_is_decided_in_this_method": false}, "notes_on_the_results": {"notes": ["With 2% less and more volume (steps of 0.02 in ln V), and the shape and atoms relaxed, in the same magnetic order, the pressure changes by +0.31 and −0.28 GPa, which is a bulk modulus of 14.8 GPa. Each 1% of volume changes a by 0.23% and c by 0.53%.", "The integral of the spin density's size, which is 0.25 μB per atom, changes by −1.63% when squeezed and by +0.31% when stretched. Those make no single slope, as where the spin state changes. The squeezed side alone gives a d ln m/d ln V of 0.81 and the stretched side 0.16, and neither counts as a result.", "Its elastic constants didn't settle whether the structure is mechanically stable, and these results are for it with its symmetry kept.", "The remaining notes are on the crystal's structure and ground state.", "Another structure of this formula, one from Alexandria in space group P2_1/m, lies 15 meV per atom below the crystal.", "The magnetic order is undecided, since a rougher run with opposed spins, which are slight within the atomic spheres, ended near or below parallel spins and wasn't followed up. DFT often gives a metal weak moments that the real one lacks, so this one's may not be real."]}, "run_times": {"this_property": ["r²SCAN+rVV10 relaxation in a fixed cell, 5 runs (4 atoms, 1,350 k-points, spin-polarised): from 20 s (1 step) to 1.9 min (3 steps) on 16 vCPUs, summing to 5.0 min."]}}